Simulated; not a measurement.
{"formula": "SrSnSe3", "space_group": "P2_1/c", "property": "electric field gradients and quadrupole couplings", "method": {"name": "r²SCAN+rVV10", "program": "dft", "known_error": "In our tests on 74 crystals, 83 quadrupole couplings of various elements lay typically 10% from the measured ones, and within 25% four times in five, though small ones can be far off."}, "notes": ["The gradients are for atoms at rest. Vzz is the tensor's principal value of largest size. A coupling is the size of eQVzz/h, for the isotope's tabulated quadrupole moment Q (Stone, IAEA, INDC(NDS)-0833, 2021). A site's number counts its element's sites in the structure's order.", "Spin–orbit coupling is left out, which can move the gradients at and beside Sn. In our tests it moved some heavy elements' by next to nothing, and Bi's in Bi₂Se₃ by over half.", "The remaining notes are on the crystal's structure and ground state.", "The gap in r²SCAN+rVV10 is typically 20 to 30% too narrow, by our tests."], "caution": "Some of these results are doubtful; see the notes after them.", "values": {"sites": {"Sr": {"Vzz_1e21_V_per_m2": -4.63, "asymmetry": 0.32, "Vzz_axis": "towards a neighbouring Se", "isotope": "87Sr", "quadrupole_coupling_size_MHz": 34.2, "highest_NQR_line_MHz": 5.65}, "Sn": {"Vzz_1e21_V_per_m2": -7.67, "asymmetry": 0.34}, "Se1": {"Vzz_1e21_V_per_m2": 32.6, "asymmetry": 0.06}, "Se2": {"Vzz_1e21_V_per_m2": 22.9, "asymmetry": 0.98}, "Se3": {"Vzz_1e21_V_per_m2": -23.6, "asymmetry": 0.67}}}, "structure": {"cell": {"a": 7.846, "b": 6.691, "c": 10.835, "beta": 97.03}, "sites": [["Sr", "4e", 0.1516, 0.2312, 0.1593], ["Sn", "4e", 0.3996, 0.7379, 0.036], ["Se", "4e", 0.0961, 0.7241, 0.1032], ["Se", "4e", 0.3018, 0.0896, 0.9205], ["Se", "4e", 0.4521, 0.5691, 0.8294]], "relaxed_in": "r²SCAN+rVV10", "starting_structure": "a calculated one from the Alexandria database"}, "ground_state": {"method": "r²SCAN+rVV10", "program": "dft", "energy_above_hull_meV_per_atom": 85, "magnetic_order": "none"}, "notes_on_the_results": {"notes": ["Where the asymmetry is near 1, Vzz's sign and axis say little.", "The remaining notes are on the crystal's structure and ground state.", "The crystal's relaxation moved far from the starting structure.", "Another structure of this formula, one built by analogy with a form of SrSnS₃, in space group Pnma, lies 83 meV per atom below the crystal."]}, "run_times": {"this_property": ["r²SCAN+rVV10 single point with electric field gradients (20 atoms, 72 k-points): 20 s on 16 vCPUs (AMD EPYC)."]}}